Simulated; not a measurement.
{"formula": "Ag5Ga4", "space_group": "I4/mmm", "property": "orbital make-up of the electronic states", "method": {"name": "r²SCAN, with Löwdin's projections of the states", "program": "our DFT code", "known_error": "In our tests on 61 crystals, our DFT code and VASP agreed within 0.05 eV on a centre and 1 point on a share nine times in ten, but another choice of orbitals often changes a share by 10 to 60% of itself, and typically moves a centre by 0.1 eV, or by 0.3 for an early metal's d and 0.7 for a metal's p."}, "notes": ["Our DFT code projects the states on free atoms' orbitals, made orthogonal by Löwdin's method, and our own script averages over energy, so counts and shares are approximate.", "A shell's centre is the mean energy of the middle 80% of its filled states, over all its element's atoms, and its marks are the means around their 10% and 90% points. Its count includes its share of the bonds, so a formally empty shell has one too.", "Energies are from the Fermi level, and states are counted down to −12 eV, or −17 for Ga 4s and Ga 4p. A shell may have gaps between its marks, so its centre is a mean and needn't be a level. Weight in a distant band can pull a mark far out, and the centre too.", "Densities of states are of both spins, and are converged to about 5%, except beside narrow peaks and in dips. Those at the Fermi level are averaged over about 0.1 eV, so beside a steep edge they take in its tail.", "The rest of the states lies in shells that aren't named, such as most elements' outer s, or in no orbital, as between the atoms. Most metals' empty p shells aren't projected on, so their neighbours' counts and shares take in part of that weight."], "values": {"filled_shells": {"Ag 4d": {"electrons_per_atom": 9.8, "centre_eV": -5.18, "lower_mark_eV": -6.5, "upper_mark_eV": -3.9}, "Ga 4s": {"electrons_per_atom": 1.3, "centre_eV": -5.74, "lower_mark_eV": -9.8, "upper_mark_eV": -1.0}, "Ga 4p": {"electrons_per_atom": 2.1, "centre_eV": -4.09, "lower_mark_eV": -8.4, "upper_mark_eV": -0.7}}, "states_at_the_fermi_level_per_eV_per_atom": 0.32, "mean_states_per_eV_per_atom_in_ranges_from_the_fermi_level": {"−1.5 to 0 eV": 0.3, "−0.3 to 0 eV": 0.29, "0 to 0.3 eV": 0.32, "0 to 1.5 eV": 0.32}, "shares_at_the_fermi_level_percent": {"Ga 4p": 46, "Ga 4s": 20, "Ag 4d": 9, "the rest": 25}, "states_at_the_fermi_level_per_eV_per_atom_of_its_element": {"Ag 4d": 0.049, "Ga 4s": 0.14, "Ga 4p": 0.33}}, "structure": {"cell": {"a": 10.14, "c": 3.038}, "sites": [["Ag", "2a", 0, 0, 0], ["Ag", "8h", 0.3343, 0.3343, 0], ["Ga", "8i", 0.3313, 0, 0]], "relaxed_in": "r²SCAN", "starting_structure": "a calculated one from the Alexandria database"}, "ground_state": {"method": "r²SCAN", "program": "our DFT code", "energy_above_hull_meV_per_atom": 101, "magnetic_order": "none"}, "notes_on_the_results": {"notes": ["Within 1.5 eV of the Fermi level the density of states, per eV and atom and averaged over about 0.1 eV, is highest (0.41) at +1.20 eV. Within 1.5 eV of the Fermi level it is lowest (0.22) at +0.65 eV.", "The remaining notes are on the crystal's structure and ground state.", "Another structure of this formula, one from Alexandria in space group C2/m, lies 39 meV per atom below the crystal."]}, "run_times": {"this_property": ["Our DFT code, r²SCAN single point with density of states (9 atoms, 12×12×12 k-mesh, 22×22×22 k-mesh for the density of states): 93 s on 16 vCPUs (Intel Xeon)."]}}